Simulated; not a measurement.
{"formula": "CaFeGe2O6", "space_group": "P2_1/c", "property": "electric field gradients and quadrupole couplings", "method": {"name": "r²SCAN+U (U = 2.5 eV on Fe)", "program": "dft", "known_error": "In our tests on 74 crystals, none a known magnet or with a U, 83 quadrupole couplings lay typically 10% from the measured ones, but small ones can be far off, and in four salts with nearly degenerate d orbitals Fe's Mössbauer splittings were mostly 1.6 to 3 times too large."}, "notes": ["The gradients are for atoms at rest. Vzz is the tensor's principal value of largest size. A coupling is the size of eQVzz/h, for the isotope's tabulated quadrupole moment Q (Stone, IAEA, INDC(NDS)-0833, 2021). A site's number counts its element's sites in the structure's order.", "The gradients are those of the magnetic state, whose order, uneven filling of the orbitals or slight distortion can give a site a gradient or an asymmetry that the structure's symmetry forbids. Where it makes a site's atoms differ, the largest is given. An NQR line leaves out the hyperfine field of that order, which would split it.", "The remaining notes are on the crystal's structure and ground state.", "In our tests on oxides, the gap in r²SCAN with a U missed measured ones by 0.5 eV on average, and was about as often too wide as too narrow.", "r²SCAN+U can choose the wrong magnetic order, or give one to a crystal that really has none."], "caution": "Some of these results are doubtful; see the notes after them.", "structure": {"cell": {"a": 10.326, "b": 9.088, "c": 5.266, "beta": 104.85}, "sites": [["Ca", "4e", 0.225, 0.0501, 0.0353], ["Fe", "4e", 0.2648, 0.663, 0.0372], ["Ge", "4e", 0.0146, 0.1486, 0.4022], ["Ge", "4e", 0.4558, 0.1519, 0.6822], ["O", "4e", 0.0821, 0.525, 0.8522], ["O", "4e", 0.1049, 0.2449, 0.6898], ["O", "4e", 0.1463, 0.6715, 0.3089], ["O", "4e", 0.3611, 0.0083, 0.7445], ["O", "4e", 0.371, 0.6459, 0.74], ["O", "4e", 0.3983, 0.194, 0.3386]], "relaxed_in": "r²SCAN+U (U = 2.5 eV on Fe)", "starting_structure": "a calculated one from the Materials Project"}, "values": {"sites": {"Ca": {"Vzz_1e21_V_per_m2": -3.28, "asymmetry": 0.19, "isotope": "43Ca", "quadrupole_coupling_size_MHz": 3.23, "highest_NQR_line_MHz": 0.69}, "Fe": {"Vzz_1e21_V_per_m2": 16.4, "asymmetry": 0.39}, "Ge1": {"Vzz_1e21_V_per_m2": 11.0, "asymmetry": 0.38, "isotope": "73Ge", "quadrupole_coupling_size_MHz": 52.1, "highest_NQR_line_MHz": 8.57}, "Ge2": {"Vzz_1e21_V_per_m2": -11.4, "asymmetry": 0.4, "isotope": "73Ge", "quadrupole_coupling_size_MHz": 54.2, "highest_NQR_line_MHz": 8.91}, "O1": {"Vzz_1e21_V_per_m2": 7.55, "asymmetry": 0.73, "Vzz_axis": "towards a neighbouring Ge", "isotope": "17O", "quadrupole_coupling_size_MHz": 4.67, "highest_NQR_line_MHz": 1.29}, "O2": {"Vzz_1e21_V_per_m2": 9.54, "asymmetry": 0.64, "Vzz_axis": "at 17° to its shortest bond (to Ge)", "isotope": "17O", "quadrupole_coupling_size_MHz": 5.9, "highest_NQR_line_MHz": 1.66}, "O3": {"Vzz_1e21_V_per_m2": 9.33, "asymmetry": 0.18, "Vzz_axis": "towards a neighbouring Ge", "isotope": "17O", "quadrupole_coupling_size_MHz": 5.78, "highest_NQR_line_MHz": 1.72}, "O4": {"Vzz_1e21_V_per_m2": 10.2, "asymmetry": 0.25, "Vzz_axis": "towards a neighbouring Ge", "isotope": "17O", "quadrupole_coupling_size_MHz": 6.3, "highest_NQR_line_MHz": 1.87}, "O5": {"Vzz_1e21_V_per_m2": 9.88, "asymmetry": 0.28, "Vzz_axis": "towards a neighbouring Ge", "isotope": "17O", "quadrupole_coupling_size_MHz": 6.12, "highest_NQR_line_MHz": 1.81}, "O6": {"Vzz_1e21_V_per_m2": 10.1, "asymmetry": 0.85, "Vzz_axis": "at 27° to its shortest bond (to Ge)", "isotope": "17O", "quadrupole_coupling_size_MHz": 6.22, "highest_NQR_line_MHz": 1.69}}}, "ground_state": {"method": "r²SCAN+U", "program": "dft", "energy_above_hull_meV_per_atom": 24, "magnetic_order": "antiferromagnetic"}, "notes_on_the_results": {"notes": ["By Löwdin's projections, O4's p orbital along the axis of Vzz holds 1.55 electrons, and the two across it 1.79 each on average; O5's p orbital along the axis of Vzz holds 1.55 electrons, and the two across it 1.79 each on average; O6's p orbital along the axis of Vzz holds 1.52 electrons, and the two across it 1.78 each on average. These counts move charge from anions to cations, so they compare only between sites with like neighbours, and to about 0.03 electron. In our tests such counts followed large changes of a gradient, but not always those of about 10%.", "Where the asymmetry is near 1, Vzz's sign and axis say little.", "The remaining notes are on the crystal's structure and ground state.", "Started from a learned potential's guess instead, DFT relaxes the crystal into another form, with space group P2_1/c and 12.16 Å³ per atom, which is 18 meV per atom lower.", "Another structure of this formula, one from the Materials Project in space group C2/c, lies 18 meV per atom below the crystal.", "The electrons with a U may settle in several states, and this is the lowest that a search found in this cell."]}, "run_times": {"this_property": ["r²SCAN+U single point with electric field gradients (40 atoms, 84 k-points, spin-polarised): 3.8 min on 16 vCPUs (Intel Xeon).", "r²SCAN+U single point (40 atoms, 84 k-points, spin-polarised): 5.5 min on 16 vCPUs (Intel Xeon).", "Together these used 2.5 vCPU-hours."]}}